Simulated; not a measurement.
{"formula": "TlGaSiO4", "space_group": "P31c", "property": "relaxed structure and formation energy", "method": {"name": "r²SCAN", "program": "our DFT code", "known_error": "On oxides and halides in our tests, it missed measured formation enthalpies by 0.07 eV per atom and volumes by 1% on average. Its competing phases and elements may have used any of our builds. Put on one zero, their energies agreed within 0.13 meV per atom in nine of ten, but about one magnetic run in fifty ended in another state."}, "notes": ["A learned potential took the relaxation's first steps, and DFT finished it. No distortion of lower symmetry was looked for, except any that an order of spins or orbitals brings, so the crystal may be unstable against one.", "The values with spin–orbit coupling rest on a further run, with no atom moved. All the others leave it out. In our tests on six compounds, our DFT code and VASP differed by 0.01 eV per atom on average in the coupling's effect on the formation energy.", "The hull is built from a list of measured and predicted phases of these elements, in the same method. Most of those were relaxed by a learned potential and then loosely by DFT, which in a few left the potential's cell as it was.", "Without spin–orbit coupling, which lowers free atoms of Tl, Pb, Bi and Po, the cohesive energy is too high.", "A label such as O1 counts that element's sites, in the structure's order.", "The gap in r²SCAN is typically 20 to 30% too narrow, by our tests.", "With spin–orbit coupling a gap in r²SCAN is usually too narrow, so it needn't be nearer the real one than the gap without."], "structure": {"cell": {"a": 5.263, "c": 8.989}, "sites": [["Tl", "2a", 0, 0, 0], ["Ga", "2b", "1/3", "2/3", 0.2004], ["Si", "2b", "1/3", "2/3", 0.8173], ["O", "2b", "1/3", "2/3", 0.9976], ["O", "6c", 0.0238, 0.3933, 0.7598]], "relaxed_in": "r²SCAN", "before_relaxation": {"source": "a guess, made by putting other elements into another crystal's structure, and relaxing or resizing it with learned potentials", "space_group": "P31c", "cell": {"a": 5.252, "c": 8.977}, "sites": [["Tl", "2a", 0, 0, 0], ["Ga", "2b", "1/3", "2/3", 0.1992], ["Si", "2b", "1/3", "2/3", 0.8159], ["O", "2b", "1/3", "2/3", 0.9963], ["O", "6c", 0.0241, 0.391, 0.7583]]}}, "values": {"formation_energy_eV_per_atom": -2.237, "energy_above_hull_meV_per_atom": 0, "cohesive_energy_eV_per_atom": 5.23, "band_gap_eV": 4.44, "gap_is_direct": false, "least_direct_gap_eV": 4.51, "density_g_per_cm3": 5.64, "volume_Å3_per_atom": 15.4, "magnetic_order": "none", "formation_energy_with_spin_orbit_eV_per_atom": -2.21, "band_gap_with_spin_orbit_eV": 4.24, "least_direct_gap_with_spin_orbit_eV": 4.31, "dimensions_of_bonding": 3, "is_polar": true, "nearest_neighbours_Å": {"Si–O": 1.62, "Ga–O": 1.82, "Tl–O": 2.95}, "neighbours": {"Tl": "9 O (3 at 2.95, 3 at 3.04 and 3 at 3.08 Å)", "Ga": "4 O at 1.82 Å [GaO₄ tetrahedron]", "Si": "4 O (1 at 1.62 and 3 at 1.63 Å) [SiO₄ tetrahedron]", "O1": "1 Si at 1.62 Å, 1 Ga at 1.82 Å (Si–O–Ga 180°) and 3 Tl at 3.04 Å", "O2": "1 Si at 1.63 Å, 1 Ga at 1.82 Å (Si–O–Ga 137°) and 2 Tl at 2.95 and 3.08 Å"}, "shortest_distances_of_other_pairs_Å": {"Ga–Si": 3.21, "Tl–Si": 3.45, "Tl–Ga": 3.53}, "lowest_mixture_of_other_formulas": [{"formula": "TlGaSi3O8", "space_group": "P-1", "share_of_atoms": 0.464, "formation_energy_eV_per_atom": -2.618, "structure_is_by_analogy": true}, {"formula": "Ga2O3", "space_group": "C2/m", "share_of_atoms": 0.268, "formation_energy_eV_per_atom": -2.087, "structure_is_from": "the Materials Project"}, {"formula": "Tl6Si2O7", "space_group": "P-3", "share_of_atoms": 0.268, "formation_energy_eV_per_atom": -1.714, "structure_is_from": "the Materials Project"}], "energy_above_that_mixture_meV_per_atom": -3}, "notes_on_the_results": {"notes": ["Through its 9 O, Tl shares faces with 2 Tl, edges with 3 Ga and 3 Si, and corners with 6 Tl, 3 Ga and 3 Si. Through its 4 O, Ga shares edges with 3 Tl, and corners with 3 Tl and 4 Si. Through its 4 O, Si shares edges with 3 Tl, and corners with 3 Tl and 4 Ga.", "The formation energy is relative to hcp Tl, α-Ga, diamond Si and O₂ molecules.", "Another structure of this formula, one built by analogy with a form of NaGaSiO₄, in space group P6_3, lies 1 meV per atom below the crystal, which counts as a tie, and has nearly the same volume.", "The relaxed crystal is itself among the listed phases, one built by analogy with a form of KGaSiO₄.", "No moments survive from a start with parallel spins.", "The band gap is indirect, from a point near k = (0.34, 0.33, 0.11) to M. The least direct gap lies at M. Here k is in the reciprocal axes of the conventional cell."]}, "run_times": {"relaxation_and_ground_state": ["The learned potential PET-MAD, first guess at the structure, which DFT may not use (14 atoms): 14 s on 4 vCPUs (AMD EPYC).", "Our DFT code, r²SCAN single point, 2 runs (14 atoms, 48 k-points): 13 s (spin-polarised) and 13 s on 4 vCPUs (Intel Xeon).", "Our DFT code, r²SCAN relaxation (14 atoms, 48 k-points, 6 steps): 21 s on 4 vCPUs (Intel Xeon).", "Our DFT code, r²SCAN relaxation (14 atoms, 245 k-points, 2 steps): 8 s on 16 vCPUs (AMD EPYC).", "Our DFT code, r²SCAN single point with band energies, 3 runs (14 atoms, 48 k-points): from 18 s (bands at 18 k-points) to 24 s (bands at 53 k-points) on 4 vCPUs (Intel Xeon), summing to 61 s.", "Our DFT code, r²SCAN+SOC single point with band energies, 2 runs (14 atoms, 48 k-points): 12 s (bands at 10 k-points) and 19 s (with a search for the band edges over many further k-points) on 16 vCPUs (Intel Xeon).", "Together these used 19 vCPU-minutes."]}}